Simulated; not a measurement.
{"what": "Modifying a surface, as before an etch: O replaced by S, on bare rutile GeO₂(110)", "coverage": "4 exchanges in the cell, which is 3.7 per nm², or 2/3 for each (1×1) cell of the unreconstructed face", "series": "The coverage changes, through 1, 2, 3, 4, 6 and 9 in the cell.", "method": "Plane-wave PAW DFT in our DFT code, with a smooth cutoff centred on 570 eV, a Γ-centred 2×2 mesh, a dipole correction, and Gaussian smearing of 0.02 eV, extrapolated to zero. Slabs and gases were relaxed in r²SCAN+rVV10. RPBE, rev-vdW-DF2 and HSE06 are single points on the r²SCAN+rVV10 structures and lattice, and of those only rev-vdW-DF2 has dispersion. The cell keeps the untreated lattice, so a modified layer can be strained. Energies have no zero-point, thermal or spin–orbit terms, and none is a barrier. Each slab's energy had a search for lower electronic states, spin-polarised ones included (a lighter one in HSE06). Each gas is the lowest of a few shapes, in each functional's own lowest spin, which needn't be the measured ground state.", "starting_surface": "Ge₄₈O₉₆, over 107.1 Å². The slab was cut from the bulk crystal, with 4 trilayers, of which the lowest 2 are held. Its back is bare and relaxed. Binding on this face changes with the number of layers. On the bare slab, split water is bound about 0.1 eV (7%) more weakly than with five or six.", "search": "Basin hopping with short anneals, on the learned potentials PET-MAD-XS and PET-MAD-S (1.6), which have no spin, tried 5,767 structures, with the added atoms on the surface, in its bonds and beneath it. From the lowest, 200 more were tried on another learned potential. The lowest structures at a lower coverage (repeated at other sites) were also tried here, first on a learned potential. The surface's own atoms could move, but none was added or lost beyond the exchange, which fixes only the net composition. A structure didn't count if a molecule had come off, if two like added atoms had bonded, if one lay among the held atoms, or if it stood over 6 Å above the starting top. DFT calculated 20 of them and relaxed 16, with PET-MAD-S choosing the optimiser's steps. The lowest in this cell needn't be the real surface's form, nor one that it can reach.", "known_errors": "This surface's values haven't been checked against measurements. On elemental metals, r²SCAN+rVV10 overbound 14 measured adatoms by a mean 12% of their bonds (0.41 eV), and RPBE erred by 5%. Against nine measured enthalpies of reactions among main-group gases, the bare electronic energies were off by a mean 2% (0.16 eV) in r²SCAN+rVV10, 8% in RPBE, 5% in rev-vdW-DF2 and 2% in HSE06. Against four of tungsten's fluorides, which also lack spin–orbit coupling, r²SCAN+rVV10 overbound by a mean 7% (0.9 eV). Removal energies haven't been checked against measurements, and aren't etch rates. They can jump by several eV between coverages, with how well the hole heals. Of about 1,600 whose remaining atoms another calculation also reached, a fifth were over 10% lower with the rest in its lowest known form. RPBE's removal energies can be far below the others'. In one test each on Si, TiN and HfO₂, relaxing the slabs in RPBE at its own volume raised them by 1, 5 and 19% (up to 0.65 eV), which closed under a fifth of that difference. A second search, twice as hard and from another seed, ended over 0.05 eV a cell above or below the first in 3 of 78 plain overlayers, and in 33 of 76 rebuilt layers. Those 33 differed by a median 3% of the mean reaction energy (0.04 eV), and four by over 10%. On the same structures and one k-point, VASP differed from our DFT code by a mean 0.7% in both 173 reaction energies (0.01 eV) and 100 removal energies (0.03 eV). Lower structures can still have been missed. A rebuilt layer's shift of levels depends on the structure that its search ended in, which all the methods share. In 76 such layers a second search moved it by a mean 22% (0.24 eV) in r²SCAN+rVV10, and by up to 2 eV, with a change of sign. It moved 78 plain overlayers' shifts by a mean 4%, and seven of those by 0.05 to 0.5 eV.", "lowest_structure_in_r²SCAN+rVV10": "Back bonds broken in the cell, besides those of the atoms that were exchanged: 2. Added atoms that lie beneath a neighbour: 0. Atoms other than H, N, O, S and halogens that lie over 1.2 Å from the starting places that they best match: 1 Ge (up to 5.0 Å; 1 lifted by over 1.5 Å, and at most 2.6). New bonds among the surface's own atoms: 1 Ge–O.", "reaction_energies_eV (negative is downhill)": [{"reaction": "O(surface) + H₂S(g) → S(surface) + H₂O(g)", "mean_from_the_starting_surface": {"r²SCAN+rVV10": 0.2, "RPBE": 0.04, "rev-vdW-DF2": 0.08, "HSE06": 0.09}, "methods_on_its_sign": "they agree", "mean_from_3_to_4_in_the_cell": {"r²SCAN+rVV10": 0.4, "RPBE": -0.58, "rev-vdW-DF2": 0.06, "HSE06": 0.05}}, {"reaction": "O(surface) + 1/2 S₂(g) → S(surface) + 1/2 O₂(g)", "mean_from_the_starting_surface": {"r²SCAN+rVV10": 1.87, "RPBE": 1.63, "rev-vdW-DF2": 1.74, "HSE06": 1.77}, "methods_on_its_sign": "they agree"}], "the_modified_layer": {"about": "All in r²SCAN+rVV10, as means over each group. For the surface's own atoms, two numbers are the values before and after the modification. Bonds are judged by distance. A back bond joins two of the starting surface's atoms, other than H and terminal groups, and counts as broken once it's 25% longer or another atom has gone into it. ICOHP (more negative for a stronger covalent bond, and not a bond energy) and the bond order ICOBI come from our DFT code's own, still provisional projection, and compare only between bonds of the same elements. Bader's charges are left out where their basins are in doubt. Löwdin's depend on the projection, and show only trends.", "added_atoms": [{"atoms": "3 S, bonded to 2 Ge", "height_over_those_Å": 1.08, "Bader_charge_e": -0.68, "Löwdin_charge_e": -0.2, "S–Ge": {"length_Å": 2.229, "range_Å": [2.13, 2.36], "ICOHP_eV": -6.3, "ICOBI": 0.91}}, {"atoms": "1 S, bonded to 1 Ge", "height_over_those_Å": 1.52, "Bader_charge_e": -0.62, "Löwdin_charge_e": -0.28, "S–Ge": {"length_Å": 2.009, "ICOHP_eV": -10.39, "ICOBI": 1.82}}], "lowest_and_highest_added_atom_over_the_starting_top_Å": [-0.28, 3.05], "mean_distance_to_the_nearest_like_added_atom_Å": {"S": 3.76}, "the_surface's_atoms": [{"atoms": "5 Ge, bonded to 1 S of the added atoms", "rise_Å": 0.12, "Bader_charge_e": [2.53, 2.3], "change_of_Löwdin_charge_e": -0.22, "back_bonds_an_atom": {"before": 5.0, "kept": 4.2, "lost_in_the_exchange": 0.8}, "kept_back_bonds": {"to": "O", "length_Å": [1.849, 1.878], "ICOHP_eV": [-6.27, -5.73], "ICOBI": [0.614, 0.554]}}, {"atoms": "1 lifted Ge, bonded to 2 S of the added atoms", "rise_Å": 2.6, "Bader_charge_e": [2.55, 1.47], "change_of_Löwdin_charge_e": -0.72, "back_bonds_an_atom": {"before": 6.0, "kept": 0.0, "broken": 2.0, "lost_in_the_exchange": 4.0, "new": {"O": 1.0}}}], "broken_back_bonds_in_the_cell": 2}, "levels_eV": {"about": "The edges are the highest filled and lowest empty levels on the mesh, from the vacuum over the top face. The whole slab's are often states of its untreated back, so the upper half's take only levels with a third or more of their weight above about the starting slab's middle, and can jump by 1 eV or more as a level crosses that share. They are a thin slab's, which may be surface states, and aren't the bulk's ionisation energy or electron affinity.", "edges": {"r²SCAN+rVV10": {"before": {"whole_slab": [-8.27, -5.98], "upper_half": [-8.28, -5.98]}, "after": {"whole_slab": [-7.11, -5.72], "upper_half": [-7.11, -5.16]}}, "HSE06": {"before": {"whole_slab": [-9.12, -5.65], "upper_half": [-9.13, -5.65]}, "after": {"whole_slab": [-7.61, -5.39], "upper_half": [-7.61, -4.83]}}}, "rise_of_the_vacuum_level_over_the_held_atoms'_potential": {"r²SCAN+rVV10": -0.18, "RPBE": -0.1, "rev-vdW-DF2": -0.22, "HSE06": -0.18}}, "other_structures": {"others_that_r²SCAN+rVV10_relaxed_to_within_0.01_to_0.2_eV_a_cell": 2, "some_with_other_sites_or_bonds (which needn't be the next lowest)": [{"r²SCAN+rVV10_energy_above_this_one_eV_a_cell": 0.12, "added_atoms": "3 S bonded to 2 Ge; 1 S bonded to 3 Ge. Broken bonds of the surface's own: 0."}]}, "structure": {"about": "Relaxed in r²SCAN+rVV10, in Cartesian Å, and without its 102 deepest atoms.", "cell": [[10.619, 0.0, 0.0], [3.333, 10.083, 0.0], [0.0, 0.0, 31.0]], "added": ["S 0.42 0.62 16.98", "S 5.07 7.59 15.13", "S 2.40 4.00 13.66", "S 4.57 1.05 13.65"], "others": ["Ge 4.03 9.42 15.46", "O 9.32 6.72 13.94", "O 11.61 8.38 13.91", "O 3.38 10.04 13.83", "O 6.91 5.05 13.81", "Ge 8.16 5.94 12.85", "O 9.31 4.26 12.83", "O 8.32 0.74 12.82", "Ge 10.44 7.54 12.80", "O 10.63 2.30 12.78", "Ge 5.14 7.58 12.77", "O 7.00 2.68 12.76", "O 7.02 7.52 12.76", "Ge 12.69 9.16 12.74", "O 4.70 5.76 12.70", "O 5.57 9.44 12.69", "O 3.24 7.65 12.68", "O 9.36 9.10 12.56", "Ge 11.11 4.20 12.55", "Ge 6.49 0.85 12.55", "O 11.56 6.03 12.54", "Ge 7.49 9.26 12.53", "Ge 2.82 5.88 12.52", "Ge 5.94 4.32 12.48", "Ge 8.80 2.51 12.48", "Ge 1.07 0.78 12.41", "O 4.77 3.40 11.54", "O 2.23 1.69 11.50", "O 9.27 6.69 11.48", "O 11.60 8.42 11.44", "O 13.80 10.03 11.41", "O 7.11 5.11 11.38", "O 5.15 7.57 10.76", "O 11.14 4.15 10.72", "O 6.46 0.88 10.72", "O 7.46 9.29 10.71", "O 2.84 5.83 10.70", "O 8.80 2.51 10.68"]}, "run_times": ["r²SCAN+rVV10 relaxation of the starting surface in our DFT code, with other functionals' single points (144 atoms): 1,311 s on 16 vCPUs (Intel Xeon).", "r²SCAN+rVV10 relaxations of a gas in our DFT code, with other functionals' single points, 4 runs (2 to 3 atoms): 143 to 800 s each on 8 vCPUs (AMD EPYC).", "relaxations with the treatment undone, on the learned potential PET-MAD-S (1.6): 176 s on 16 vCPUs (Intel Xeon Platinum 8124M).", "HSE06 single points in our DFT code, from r²SCAN+rVV10's states, 2 runs (144 atoms): 45 to 51 s each on one H100.", "basin hopping on the learned potentials PET-MAD-XS and PET-MAD-S (1.6), 2 runs (144 atoms): 1,230 to 1,443 s each on 16 vCPUs (Intel Xeon).", "random changes to structures, with no calculation: 13 s on 4 vCPUs (AMD EPYC).", "relaxations with a learned potential, and not DFT, 3 runs (144 atoms): 2 to 12 s each on one shared H100.", "r²SCAN+rVV10 relaxations of a coverage's candidates in our DFT code, with other functionals' single points (144 atoms): 5,369 s on 16 vCPUs (AMD EPYC 9755)."]}